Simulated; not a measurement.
{"formula": "SrPuCl4", "space_group": "C2/c", "property": "magnetic ground state among collinear orders", "method": {"name": "r²SCAN+rVV10", "program": "dft", "known_error": "On compounds of Ce, Yb and the actinides in our tests, it told rightly whether a magnet has a net moment or is an antiferromagnet in 29 of 41, and gave moments to 30 of 43 that have no magnetic order."}, "notes": ["The moments are spins alone, and a site's is that within a sphere whose radius is about 0.4 of its atom's shortest bond.", "The values with spin–orbit coupling rest on a further run, with no atom moved and the spins started along c. All the others leave it out. A small change in an actinide's spin doesn't show that the coupling matters little.", "A partly filled 5f shell has several states in r²SCAN, and a calculation can end in one that is up to 0.1 eV per atom above the lowest, with another gap and another ranking of the magnetic orders. In our tests, r²SCAN put plutonium's dihalides, Pu₂Cl₅ and Pu₂Br₅ 50 to 150 meV per atom below mixtures of the metal and the trihalide. That is doubtful, since a study of the phase diagram of Pu and PuCl₃ found no lower chloride (Los Alamos report LADC-5728).", "The moments on plutonium are the spins alone, without the orbital moment, which opposes the spin and is usually as large or larger. The real moments on plutonium, and their order, may be quite different, or they may vanish. With five 5f electrons plutonium's real moment is about 1 μB at most, and with six it is zero, so a larger spin here doesn't mean a larger real moment.", "r²SCAN puts the filled 5f levels of plutonium too high and the empty ones too low, so the real gap may be much wider than r²SCAN's, as it was by 1.5 to 2 eV in our tests of three dioxides.", "The ground state's two gaps alone don't show whether spin–orbit coupling has inverted the bands.", "With spin–orbit coupling a gap in r²SCAN+rVV10 is usually too narrow, unless the bands are inverted, so it needn't be nearer the real one than the gap without."], "caution": "Some of these results are doubtful; see the notes after them.", "values": {"magnetic_order": "ferromagnetic", "kind_of_order_is_decided_in_this_method": false, "net_moment_μB_per_formula_unit": 6.0, "magnetisation_T": 0.44, "site_moments_μB": {"Pu": 5.37}, "with_spin_orbit": {"sizes_of_spin_moments_μB": {"Pu": 5.21}, "net_spin_moment_μB_per_formula_unit": 5.88}, "without_it_on_the_same_k_points": {"sizes_of_spin_moments_μB": {"Pu": 5.37}, "net_spin_moment_μB_per_formula_unit": 6.0}}, "structure": {"cell": {"a": 9.036, "b": 12.874, "c": 6.633, "beta": 124.11}, "sites": [["Sr", "4e", 0, 0.1367, 0.25], ["Pu", "4e", 0, 0.5038, 0.25], ["Cl", "8f", 0.1175, 0.3219, 0.5782], ["Cl", "8f", 0.1941, 0.0584, 0.7594]], "relaxed_in": "r²SCAN+rVV10", "starting_structure": "a calculated one, made by putting other elements into a structure from the Materials Project or the Crystallography Open Database and relaxing it with the learned potential PET-OMat"}, "ground_state": {"method": "r²SCAN+rVV10", "program": "dft", "energy_above_hull_meV_per_atom": 0}, "notes_on_the_results": {"notes": ["By their coarse meshes of k-points, the list's energies can be several meV off.", "The magnetic order is undecided, since the lowest states are too close to rank with confidence. One of them has opposed spins and no net moment, and the values are for another.", "This is the lowest state found from nine collinear starts. The list's distances and energies, per Pu, are from rougher runs with fewer k-points, on the structure relaxed from parallel spins. With the full k-points, and relaxed only where that promised a gain, the best other state lies 0.3 meV per Pu higher. The list leaves out further states, from +137 up."]}}